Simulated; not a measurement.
{"formula": "Ra2EuBiO6", "space_group": "R-3", "property": "magnetic ground state among collinear orders", "method": {"name": "r²SCAN", "program": "dft", "known_error": "On compounds whose moments are Eu's in our tests, it told rightly whether a magnet has a net moment or is an antiferromagnet in 40 of 65, gave a net moment to 25 of the 51 antiferromagnets, and gave moments to all 6 that have no magnetic order."}, "notes": ["The moments are spins alone, and a site's is that within a sphere whose radius is about 0.4 of its atom's shortest bond.", "Nearly all the compounds of Ra from which the hull is built are copies of like elements' compounds, so a missing competing phase is likelier than usual.", "r²SCAN puts Eu's filled 4f levels too high, which narrows the gap of a compound of divalent Eu or closes it, and its volume can be 5% too small. It also binds trivalent Eu too weakly, by about 0.6 eV for each Eu atom beyond its usual error, in our test against measurement.", "Beside the open 4f shell of trivalent Ce, Eu or Yb, the gap in r²SCAN usually opens at the 4f levels, and was 4 to 8 times too narrow in our tests on five oxides."], "caution": "Some of these results are doubtful; see the notes after them.", "values": {"magnetic_order": "antiferromagnetic", "kind_of_order_is_decided_in_this_method": false, "net_moment_μB_per_formula_unit": 0.0, "site_moments_μB": {"Eu": [5.91, -5.91]}, "with_spin_orbit": {"sizes_of_spin_moments_μB": {"Eu": 5.88}}, "without_it_on_the_same_k_points": {"sizes_of_spin_moments_μB": {"Eu": 5.91}}, "list_of_orders": [{"order": "parallel spins", "energy_meV_per_magnetic_atom": 0}, {"order": "spins opposed in none of the Eu–Eu pairs at 6.18 Å and 3/5 at 6.20 Å", "energy_meV_per_magnetic_atom": 3.0}, {"order": "spins opposed in all of the Eu–Eu pairs at 6.18 Å and 2/5 at 6.20 Å", "energy_meV_per_magnetic_atom": 4.4}, {"order": "spins opposed in none of the Eu–Eu pairs at 6.18 Å and 4/5 at 6.20 Å", "energy_meV_per_magnetic_atom": 6.1}, {"order": "the ground state's order (spins opposed in half of the Eu–Eu pairs at 6.18 Å and 3/10 at 6.20 Å)", "energy_meV_per_magnetic_atom": 6.9}]}, "structure": {"cell": {"a": 6.207, "c": 15.11}, "sites": [["Ra", "6c", 0, 0, 0.2502], ["Eu", "3a", 0, 0, 0], ["Bi", "3b", 0, 0, 0.5], ["O", "18f", 0.0132, 0.4874, 0.247]], "relaxed_in": "r²SCAN", "starting_structure": "a guess, made by putting other elements into another crystal's structure, with its cell estimated from like compounds, by learned potentials and a fit to DFT's volumes"}, "ground_state": {"method": "r²SCAN", "program": "dft", "energy_above_hull_meV_per_atom": 0}, "notes_on_the_results": {"notes": ["The values with spin–orbit coupling rest on a further run, with no atom moved and the spins started at right angles to c. All the others leave it out.", "By their coarse meshes of k-points, the list's energies can be several meV off.", "The crystal's relaxation began in space group C2/m with 10 atoms in the primitive cell, and didn't keep that symmetry, though it ended within 0.03 Å of some that it had lacked.", "Its Eu has a moment of about 6 μB, which marks it as trivalent, or nearly so. The real trivalent ion has no moment in its ground state, since its orbital moment, which is left out here, cancels its spin. r²SCAN also puts its one empty majority-spin 4f level at or just above the Fermi level, which closes any real gap or makes it far too narrow.", "The magnetic order is undecided, since the lowest states are too close to rank with confidence. One of them has a net moment of 6.0 μB per formula unit, and the values are for another. Spins are opposed in 1/3 of the Eu–Eu pairs at 6.18 Å and in 1/3 at 6.21 Å. The spins form (012) layers 4.4 Å apart, two up and two down. With its spins parallel, the net moment is 6.00 μB per formula unit, which counts the spin outside the spheres too.", "This is the lowest state found from seven collinear starts. The list's distances and energies, per Eu, are from rougher runs with fewer k-points, on the structure relaxed from parallel spins. With the two compared states relaxed and with the full k-points, this state lies 1.0 meV per Eu below parallel spins. The gap depends on the order: in r²SCAN and on the same k-points, another state, with a net moment of 6.0 μB per formula unit, has a gap that is 0.10 eV narrower. The list leaves out further states, from +11.9 up.", "The starting and relaxed structures are both distorted forms of one more symmetric crystal, but about different axes of it. The given structure, and any values by direction, are those of one domain of that distortion. A mixture of domains, or warmth, could average the distortion out. The calculated state has this space group only to within 0.03 Å.", "The ground state's band edges weren't searched for again with spin–orbit coupling, so its gap with that may be too wide."]}}